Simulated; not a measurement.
{"formula": "YF3", "space_group": "Pnma", "property": "lattice thermal conductivity", "of": {"temperature_K": 600}, "method": {"name": "the phonons' Boltzmann equation with three-phonon, four-phonon and isotope scattering, and wave-like tunnelling between branches, on forces from r²SCAN", "program": "The DFT code, phono3py 4.13 and FourPhonon 1.3, with our own scripts for the force constants", "known_error": "In our test of r²SCAN near 300 K on 7 crystals with such strongly damped phonons, it was typically a factor of 1.4 from the measured value, and mostly too low."}, "notes": ["The conductivity is a mean over directions, for the perfect lattice as it is at 0 K, whether or not that survives to this temperature.", "The force constants were fitted to the forces in 86 randomly displaced supercells, with Born charges found by perturbation theory with r²SCAN.", "The strongest bonds set the cubic forces' share, which says little of a loosely held atom.", "The carriers' medians are weighted by the heat that each mode carries, and that of the free path needn't be the product of the other two. These medians follow whichever modes still carry the heat, so more scattering can raise them.", "Branches are counted from the lowest at each wavevector.", "The phonons' mesh has 441 wavevectors, and a listed mode's share of the heat is that of all its equivalent wavevectors together. The modes nearest Γ also stand for the longer waves that the mesh misses, so their shares, and those of the lowest frequencies, depend on the mesh.", "Tunnelling between branches is in the conductivity, and is left out of the shares of the heat and of the medians. Tunnelling isn't calculated again for any figure in grains, with one isotope or without four-phonon scattering.", "The grains' walls are taken to scatter every phonon.", "Wavevectors q are in the reciprocal axes of the conventional cell.", "The remaining notes are on the crystal's structure and ground state.", "The gap of a halide in r²SCAN is typically 25 to 35% too narrow, by our tests."], "caution": "Some of these results are doubtful; see the notes after them.", "structure": {"cell": {"a": 6.376, "b": 6.863, "c": 4.377}, "sites": [["Y", "4c", 0.1311, 0.25, 0.062], ["F", "4c", 0.4774, 0.25, 0.9118], ["F", "8d", 0.1653, 0.5632, 0.8796]], "relaxed_in": "r²SCAN", "starting_structure": "a measured one from the Crystallography Open Database"}, "values": {"conductivity_W_per_m_K": 2.4, "conductivity_by_axis_W_per_m_K": {"a": 2.8, "b": 2.7, "c": 1.8}, "isotopically_pure_conductivity_W_per_m_K": 2.4, "conductivity_in_100_nm_grains_W_per_m_K": 2.2, "lattice_thermal_diffusivity_mm2_per_s": 0.73, "isochoric_heat_capacity_MJ_per_m3_K": 3.32, "heat_carriers": {"median_free_path_nm": 4.8, "median_speed_km_per_s": 3.2, "median_lifetime_ps": 1.5, "percent_of_heat_capacity_that_carries_half_the_heat": 1.3}, "frequency_below_which_heat_is_carried_cm-1": {"50%": 83, "90%": 239}, "percent_of_heat_by_frequency_cm-1": {"0 to 50": 27, "50 to 100": 31, "100 to 150": 16, "150 to 200": 9, "200 to 250": 8, "250 to 300": 4, "300 to 350": 2, "over 350": 3}, "percent_of_heat_by_branch": {"1": 21, "2": 22, "3": 22, "4": 4, "5": 3, "6": 2, "7 to 48": 27}, "modes_that_carry_the_most_heat": [{"branch": 3, "at": "q = (1/7, 0, 0)", "equivalent_wavevectors": 2, "frequency_cm-1": 49, "speed_km_per_s": 6.5, "lifetime_ps": 8.2, "percent_of_heat": 3.5}, {"branch": 3, "at": "q = (0, 1/7, 0)", "equivalent_wavevectors": 2, "frequency_cm-1": 47, "speed_km_per_s": 6.7, "lifetime_ps": 7.2, "percent_of_heat": 2.9}, {"branch": 3, "at": "q = (1/7, 1/7, 0)", "equivalent_wavevectors": 4, "frequency_cm-1": 67, "speed_km_per_s": 6.4, "lifetime_ps": 4.1, "percent_of_heat": 2.9}, {"branch": 1, "at": "q = (0, 1/7, 0)", "equivalent_wavevectors": 2, "frequency_cm-1": 24, "speed_km_per_s": 3.5, "lifetime_ps": 21, "percent_of_heat": 2.2}, {"branch": 2, "at": "q = (0, 1/7, 0)", "equivalent_wavevectors": 2, "frequency_cm-1": 24, "speed_km_per_s": 3.5, "lifetime_ps": 20, "percent_of_heat": 2.2}, {"branch": 1, "at": "q = (0, 0, 1/9)", "equivalent_wavevectors": 2, "frequency_cm-1": 29, "speed_km_per_s": 3.4, "lifetime_ps": 15, "percent_of_heat": 2.1}, {"branch": 1, "at": "q = (1/7, 0, 0)", "equivalent_wavevectors": 2, "frequency_cm-1": 26, "speed_km_per_s": 3.5, "lifetime_ps": 16, "percent_of_heat": 2.0}, {"branch": 3, "at": "q = (1/7, 1/7, 1/9)", "equivalent_wavevectors": 8, "frequency_cm-1": 83, "speed_km_per_s": 6.0, "lifetime_ps": 1.6, "percent_of_heat": 1.9}], "heat_capacity_weighted_anharmonic_linewidth_percent_of_frequency": 5.8, "cubic_forces_at_classical_thermal_displacements_percent_of_harmonic": 21, "four_phonon_percent_of_heat_carrying_phonons_scattering": 12, "tunnelling_percent_of_conductivity": 29}, "ground_state": {"method": "r²SCAN", "program": "dft", "energy_above_hull_meV_per_atom": 0, "magnetic_order": "none"}, "notes_on_the_results": {"notes": ["The conductivity would be 10% higher without four-phonon scattering, and unchanged in the relaxation-time approximation.", "Our own correction for the longest sound waves, which phono3py's mesh samples poorly, gives 9% of the conductivity.", "At 600 K its phonons are strongly damped. Heat then also shifts their frequencies, which is left out, and can change the value by a third or more.", "A separate calculation of its harmonic spectrum, by frozen waves, found no imaginary mode at its own wavevectors."]}, "run_times": {"this_property": ["Drawing of randomly displaced supercells: 3 s on 4 vCPUs (AMD EPYC).", "r²SCAN single point, 22 runs: from 13 s (48 atoms, 2×2×2 k-mesh) to 19 s (64 atoms, 4 k-points) on 4 vCPUs (AMD EPYC), summing to 5.6 min.", "r²SCAN single point, 68 runs: from 7 s (80 atoms, 4 k-points) to 43 s (80 atoms, 2×2×2 k-mesh) on 16 vCPUs, summing to 17 min.", "r²SCAN DFPT permittivity and Born charges with their ground state (16 atoms, 48 k-points): 70 s on 16 vCPUs (Intel Xeon).", "phono3py and FourPhonon, phonon Boltzmann transport with three-phonon scattering and randomly sampled four-phonon processes, after a fit of force constants to given forces (16 atoms, 441 three-phonon q-points): 2.8 min on 16 vCPUs (AMD EPYC).", "Together these used 6.0 vCPU-hours."]}}